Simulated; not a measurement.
{"material": "R-3m Bi₃Se₄(0001) on P4₂/mnm IrO₂(110)", "family": "joints between two conductors", "design": {"substrate": "IrO2", "film": "Bi3Se4", "fit": 1}, "method": "One abrupt interface between two stoichiometric slabs in vacuum, at 0 K, with the film strained to the substrate. Indices are on the axes of each space group's standard setting. Each crystal was relaxed beforehand in r²SCAN+rVV10 in VASP. The learned potential PET-MAD ranked its faces and endings, and with D3 chose the arrangement, and but for magnetic metals and some other magnets set the film's thinning and inner displacements and each slab's far face, which DFT holds as they are. r²SCAN+rVV10 in our DFT code (PAW, 480 eV, dipole correction) relaxed up to 6 Å on each side of the interface, and the same atoms of each slab alone, for up to three pairs of endings. The values are those of the pair with the highest work of separation less the cost of its two cuts, which is the potential's less what the bare slabs gain in DFT.", "check_against_measurements": {"summary": "The works were compared with published values for 30 pairs. The 6 pairs of solid elements, whose values rest on estimated surface energies, were 0.27 J/m² off (root mean square), but the 24 of a metal on a carbide, nitride or boride, mostly measured as liquid drops and then raised by 28% (the median by which the solid metals' calculated surface energies exceed their liquids' measured surface tensions), were 1.3 J/m² too high on average, and their differences hardly beat predicting none (1.15 against 1.26 J/m²). The work functions of 41 faces, nearly all of elements, were 0.31 eV off, and 0.11 eV too low on average. Works between other compounds, and the distance, are unchecked. About a fifth of the library was added after this comparison: most of its magnets, ordered alloys and semimetals, every crystal of over 24 atoms, and those with Pr, Nd or a noble gas.", "properties": {"work of separation": {"bar": "missed, with an error in a change of 1.18 J/m², against a bar of 0.45 and 1.44 for predicting no change", "least_change_taken_as_resolved": "1.45 J/m²"}, "contact potential": {"bar": "missed, with an error in a change of 0.41 eV, against a bar of 0.30 and 0.82 for predicting no change", "least_change_taken_as_resolved": "0.45 eV"}}}, "warnings": ["Nothing tests how far the two crystals would react in time, or whether this interface could be grown. Other faces, endings or oxygen contents can give very different values."], "caution": "Some of these results are doubtful; see the notes after them.", "substrate": {"formula": "IrO2", "space_group": "P4_2/mnm", "lattice_lengths_A": [4.47, 4.47, 3.159], "face": "(110)", "cells_in_the_ending": 1, "outer_planes_before_relaxing": "O, Ir₂O₂ at 1.2 Å, O at 2.4 Å", "on_the_relaxed_bare_face": "each element's outermost atom lies at a depth of 0.0 Å for O and 1.2 Å for Ir", "bare_work_function_eV": 6.04}, "film": {"formula": "Bi3Se4", "space_group": "R-3m", "lattice_lengths_A": [4.327, 4.327, 37.874], "face": "(0001)", "cells_in_the_ending": 1, "outer_planes_before_relaxing": "Se, Bi at 1.4 Å", "on_the_relaxed_bare_face": "each element's outermost atom lies at a depth of 0.0 Å for Se and 1.3 Å for Bi", "note": "The lattice lengths are the unstrained crystal's, and the bare levels the strained film's.", "bare_work_function_eV": 4.87}, "fit": "6 cells of Bi₃Se₄(0001) on 5 of IrO₂(110), with [1-210] along [1-1-2], in 99.8 Å² and 162 atoms; the film is strained by +3.3% and −0.6% in the plane and −2.0% along its normal", "values": {"work_of_separation_J_per_m2": 1.66, "shortest_distance_across_A": 2.13, "contact_potential_eV": -1.17}, "standard_errors": {}, "definitions": {"work_of_separation_J_per_m2": "The energy to part the interface into two relaxed slabs, with the film still strained.", "shortest_distance_across_A": "The shortest distance between an atom of the substrate and one of the film.", "contact_potential_eV": "The film's work function less the substrate's, on the bare faces that join."}, "search": ["the learned potential PET-MAD, with D3's dispersion, relaxed 32 placings, and has a work of separation of 1.64 J/m² for this one", "IrO₂ ends, before relaxing and in one cell of its face, in O, Ir₂O₂ at 1.2 Å, O at 2.4 Å", "Bi₃Se₄ ends, before relaxing and in one cell of its face, in Se, Bi at 1.4 Å"], "other_endings": [], "bonding": "shortest distance across 2.13 Å (Bi–O, the film's atom first); contacts within 1.17 times their covalent radii and 0.7 Å of both atoms' shortest: Bi–O 5.0 per nm² at 2.13–2.47 Å, Se–Ir 4.0 per nm² at 2.45–2.49 Å, Bi–Ir 1.0 per nm² at 2.68 Å", "structure": {"cell_A": [[-6.318, 6.322, 0.0], [-9.477, -6.322, 0.0], [0.0, 0.0, 38.4]], "symbols": "O Ir Ir O O O O Ir Ir O O O O Ir Ir O O O O Ir Ir O O O O Ir Ir O O O O Ir Ir O O O O Ir Ir O O O O Ir Ir O O O O Ir Ir O O O O Ir Ir O O O O Ir Ir O O O O Ir Ir O O O O Ir Ir O O O O Ir Ir O O O O Ir Ir O O O O Ir Ir O O O O Ir Ir O O O O Ir Ir O O O O Ir Ir O O O O Ir Ir O O O Se Bi Se Bi Se Bi Se Se Bi Se Bi Se Bi Se Se Bi Se Bi Se Bi Se Se Bi Se Bi Se Bi Se Se Bi Se Bi Se Bi Se Se Bi Se Bi Se Bi Se", "substrate_atoms": 120, "positions_from_the_learned_potential_A": [[-12.64, 0.02, 7.44], [-6.32, -3.14, 8.67], [-11.06, 0.02, 8.58], [-11.06, 1.98, 8.55], [-4.74, -1.94, 8.54], [-12.64, 0.01, 9.84], [-6.32, -3.18, 10.59], [-12.64, -0.0, 11.78], [-11.06, 3.16, 11.79], [-4.74, -1.22, 11.77], [-11.06, 1.21, 11.78], [-6.32, -3.16, 13.01], [-12.64, 0.0, 13.75], [-6.33, -3.17, 14.97], [-11.05, -0.01, 14.97], [-11.06, 1.95, 14.96], [-4.75, -1.96, 14.98], [-12.64, 0.03, 16.13], [-6.33, -3.16, 16.93], [-12.67, -0.04, 18.18], [-11.06, 3.14, 18.14], [-4.77, -1.25, 18.22], [-11.1, 1.2, 18.13], [-6.26, -3.23, 19.44], [-9.48, 0.02, 7.44], [-9.48, 3.18, 8.67], [-7.9, 0.02, 8.58], [-7.9, 1.98, 8.55], [-7.9, 4.38, 8.54], [-9.48, 0.01, 9.84], [-9.48, 3.14, 10.59], [-9.48, -0.0, 11.78], [-7.9, 3.16, 11.79], [-7.9, 5.11, 11.77], [-7.9, 1.21, 11.78], [-9.48, 3.16, 13.01], [-9.48, 0.0, 13.75], [-9.48, 3.16, 14.96], [-7.89, -0.01, 14.98], [-7.9, 1.94, 14.94], [-7.9, 4.37, 14.94], [-9.48, -0.03, 16.19], [-9.49, 3.14, 16.91], [-9.54, -0.02, 18.19], [-7.87, 3.12, 18.09], [-7.89, 5.06, 18.1], [-7.94, 1.18, 18.12], [-9.42, 3.14, 19.37], [-6.32, 0.02, 7.44], [-6.32, 3.18, 8.67], [-4.74, 0.02, 8.58], [-4.74, 1.98, 8.55], [-4.74, 4.38, 8.54], [-6.32, 0.01, 9.84], [-6.32, 3.14, 10.59], [-6.32, -0.0, 11.78], [-4.74, 3.16, 11.79], [-14.21, -1.22, 11.77], [-4.74, 1.21, 11.78], [-6.32, 3.16, 13.01], [-6.32, 0.0, 13.75], [-6.32, 3.15, 14.94], [-4.74, -0.01, 14.99], [-4.74, 1.94, 14.95], [-4.73, 4.37, 14.95], [-6.32, -0.02, 16.2], [-6.32, 3.11, 16.85], [-6.36, -0.03, 18.22], [-4.75, 3.15, 18.04], [-14.23, -1.24, 18.03], [-4.75, 1.2, 18.32], [-6.24, 3.07, 19.33], [-3.16, 0.02, 7.44], [-12.64, -3.14, 8.67], [-1.58, 0.02, 8.58], [-11.06, -4.35, 8.55], [-11.06, -1.94, 8.54], [-3.16, 0.01, 9.84], [-3.16, 3.14, 10.59], [-3.16, -0.0, 11.78], [-11.06, -3.16, 11.79], [-11.06, -1.22, 11.77], [-1.58, 1.21, 11.78], [-3.16, 3.16, 13.01], [-3.16, 0.0, 13.75], [-12.63, -3.17, 14.95], [-1.58, 0.0, 14.98], [-11.06, -4.37, 14.94], [-11.06, -1.96, 14.95], [-3.17, 0.01, 16.21], [-3.14, 3.12, 16.9], [-3.15, -0.05, 18.22], [-11.09, -3.2, 18.2], [-11.1, -1.26, 18.17], [-1.59, 1.18, 18.25], [-3.31, 3.18, 19.41], [-9.48, -6.3, 7.44], [-9.48, -3.14, 8.67], [-14.21, 0.02, 8.58], [-7.9, -4.35, 8.55], [-7.9, -1.94, 8.54], [-9.48, -6.31, 9.84], [-9.48, -3.18, 10.59], [-6.32, 6.32, 11.78], [-7.9, -3.16, 11.79], [-7.9, -1.22, 11.77], [-7.9, -5.11, 11.78], [-9.48, -3.16, 13.01], [0.0, 0.0, 13.75], [-9.48, -3.17, 14.99], [-14.22, 0.0, 14.96], [-7.9, -4.38, 14.94], [-7.9, -1.96, 15.0], [-9.48, -6.26, 16.18], [-9.48, -3.2, 16.97], [-6.33, 6.28, 18.17], [-7.89, -3.21, 18.18], [-7.94, -1.26, 18.21], [-7.9, -5.15, 18.2], [-9.46, -3.21, 19.48], [-14.79, 0.04, 30.96], [-9.18, -3.84, 29.61], [-13.08, 1.75, 27.66], [-7.49, -2.14, 26.06], [-9.26, -3.91, 24.74], [-12.89, -0.59, 20.78], [-7.14, -4.66, 22.33], [-3.2, -1.01, 30.96], [-3.91, 1.43, 29.61], [-1.5, 0.7, 27.66], [-11.7, -3.19, 26.06], [-4.02, 1.31, 24.58], [-1.4, 0.59, 22.45], [-11.5, -3.12, 22.21], [-7.42, -2.07, 30.96], [-8.13, 0.38, 29.61], [-5.71, -0.35, 27.66], [-6.44, 2.07, 26.06], [-8.25, 0.33, 24.55], [-5.54, -2.61, 21.49], [-6.7, 0.12, 20.65], [-11.63, -3.12, 30.96], [-12.34, -0.68, 29.61], [-9.92, -1.41, 27.66], [-10.65, 1.02, 26.06], [-12.4, -0.76, 24.63], [-9.02, -2.51, 21.45], [-9.98, 0.04, 20.62], [-6.36, 2.15, 30.96], [-7.07, 4.59, 29.61], [-4.65, 3.86, 27.66], [-14.86, -0.03, 26.06], [-7.19, 4.46, 24.56], [-4.85, 2.13, 20.95], [-6.23, 5.73, 20.54], [-10.58, 1.09, 30.96], [-4.97, -2.78, 29.61], [-8.87, 2.81, 27.66], [-3.28, -1.09, 26.06], [-5.02, -2.79, 24.59], [-8.95, 2.41, 21.31], [-3.33, -0.18, 20.67]], "relaxed_positions_A": [[-12.64, 0.02, 7.44], [-6.32, -3.14, 8.67], [-11.06, 0.02, 8.58], [-11.06, 1.98, 8.55], [-4.74, -1.94, 8.54], [-12.64, 0.01, 9.84], [-6.32, -3.18, 10.59], [-12.64, -0.0, 11.78], [-11.06, 3.16, 11.79], [-4.74, -1.22, 11.77], [-11.06, 1.21, 11.78], [-6.32, -3.16, 13.01], [-12.64, 0.0, 13.75], [-6.32, -3.16, 14.97], [-11.06, -0.0, 14.95], [-11.06, 1.95, 14.95], [-4.74, -1.95, 14.97], [-12.64, 0.03, 16.12], [-6.33, -3.16, 16.93], [-12.67, -0.01, 18.17], [-11.06, 3.15, 18.13], [-4.77, -1.23, 18.19], [-11.1, 1.21, 18.13], [-6.27, -3.19, 19.41], [-9.48, 0.02, 7.44], [-9.48, 3.18, 8.67], [-7.9, 0.02, 8.58], [-7.9, 1.98, 8.55], [-7.9, 4.38, 8.54], [-9.48, 0.01, 9.84], [-9.48, 3.14, 10.59], [-9.48, -0.0, 11.78], [-7.9, 3.16, 11.79], [-7.9, 5.11, 11.77], [-7.9, 1.21, 11.78], [-9.48, 3.16, 13.01], [-9.48, 0.0, 13.75], [-9.48, 3.16, 14.96], [-7.89, -0.0, 14.97], [-7.9, 1.95, 14.94], [-7.9, 4.37, 14.95], [-9.48, -0.02, 16.17], [-9.49, 3.15, 16.9], [-9.54, -0.01, 18.18], [-7.88, 3.13, 18.08], [-7.9, 5.07, 18.09], [-7.94, 1.2, 18.11], [-9.41, 3.16, 19.37], [-6.32, 0.02, 7.44], [-6.32, 3.18, 8.67], [-4.74, 0.02, 8.58], [-4.74, 1.98, 8.55], [-4.74, 4.38, 8.54], [-6.32, 0.01, 9.84], [-6.32, 3.14, 10.59], [-6.32, -0.0, 11.78], [-4.74, 3.16, 11.79], [-14.21, -1.22, 11.77], [-4.74, 1.21, 11.78], [-6.32, 3.16, 13.01], [-6.32, 0.0, 13.75], [-6.32, 3.16, 14.93], [-4.74, -0.0, 14.97], [-4.74, 1.95, 14.95], [-4.74, 4.37, 14.95], [-6.32, -0.02, 16.18], [-6.34, 3.13, 16.85], [-6.36, -0.01, 18.21], [-4.75, 3.16, 18.03], [-14.23, -1.23, 18.02], [-4.75, 1.2, 18.2], [-6.26, 3.13, 19.3], [-3.16, 0.02, 7.44], [-12.64, -3.14, 8.67], [-1.58, 0.02, 8.58], [-11.06, -4.35, 8.55], [-11.06, -1.94, 8.54], [-3.16, 0.01, 9.84], [-3.16, 3.14, 10.59], [-3.16, -0.0, 11.78], [-11.06, -3.16, 11.79], [-11.06, -1.22, 11.77], [-1.58, 1.21, 11.78], [-3.16, 3.16, 13.01], [-3.16, 0.0, 13.75], [-12.63, -3.16, 14.95], [-1.58, 0.0, 14.96], [-11.06, -4.37, 14.96], [-11.05, -1.95, 14.96], [-3.17, 0.01, 16.19], [-3.13, 3.13, 16.9], [-3.16, -0.03, 18.21], [-11.09, -3.19, 18.17], [-11.11, -1.25, 18.14], [-1.59, 1.19, 18.23], [-3.3, 3.19, 19.38], [-9.48, -6.3, 7.44], [-9.48, -3.14, 8.67], [-14.21, 0.02, 8.58], [-7.9, -4.35, 8.55], [-7.9, -1.94, 8.54], [-9.48, -6.31, 9.84], [-9.48, -3.18, 10.59], [-6.32, 6.32, 11.78], [-7.9, -3.16, 11.79], [-7.9, -1.22, 11.77], [-7.9, -5.11, 11.78], [-9.48, -3.16, 13.01], [0.0, 0.0, 13.75], [-9.48, -3.16, 14.98], [-14.21, 0.0, 14.95], [-7.9, -4.37, 14.96], [-7.9, -1.95, 14.97], [-9.48, -6.28, 16.16], [-9.49, -3.19, 16.96], [-6.34, 6.29, 18.17], [-7.9, -3.18, 18.16], [-7.94, -1.24, 18.2], [-7.91, -5.12, 18.2], [-9.46, -3.22, 19.43], [-14.76, -0.01, 30.97], [-9.15, -3.89, 29.61], [-13.05, 1.7, 27.66], [-7.46, -2.19, 26.06], [-9.22, -3.96, 24.71], [-12.85, -0.59, 20.78], [-7.11, -4.69, 22.25], [-3.17, -1.06, 30.97], [-3.88, 1.38, 29.61], [-1.47, 0.65, 27.66], [-11.67, -3.24, 26.06], [-4.0, 1.27, 24.5], [-1.33, 0.55, 22.47], [-11.42, -3.14, 22.21], [-7.39, -2.12, 30.97], [-8.1, 0.33, 29.61], [-5.68, -0.4, 27.66], [-6.41, 2.02, 26.06], [-8.2, 0.29, 24.52], [-5.53, -2.64, 21.52], [-6.65, 0.24, 20.64], [-11.6, -3.17, 30.97], [-12.31, -0.72, 29.61], [-9.89, -1.46, 27.66], [-10.62, 0.97, 26.06], [-12.39, -0.79, 24.64], [-8.98, -2.51, 21.39], [-9.99, 0.06, 20.62], [-6.33, 2.1, 30.97], [-7.04, 4.54, 29.61], [-4.62, 3.81, 27.66], [-14.83, -0.08, 26.06], [-7.13, 4.42, 24.53], [-4.73, 2.18, 20.98], [-6.2, 5.7, 20.54], [-10.54, 1.04, 30.97], [-4.94, -2.83, 29.61], [-8.84, 2.76, 27.66], [-3.25, -1.14, 26.06], [-4.99, -2.85, 24.57], [-8.96, 2.43, 21.34], [-3.32, -0.16, 20.68]], "largest_force_eV_per_A": 0.036}, "notes_on_the_results": {"warnings": ["The joined cell has rearranged, moving an atom of Bi in Bi₃Se₄ by 2.9 Å, and another search could end elsewhere.", "The crystals have begun to react or mix, and the values include that. These atoms have lost at least half of their shortest bonds to their own crystal, and are bonded to the other: 2 Bi of Bi₃Se₄ (from Se to O)."]}, "run_times": ["structure search with the learned potential PET-MAD and D3 (162 atoms): 524 s on 16 vCPUs (AMD EPYC).", "r²SCAN+rVV10 relaxation of a slab in our DFT code, 3 runs (42 to 162 atoms): 44 to 391 s each on 16 vCPUs (AMD EPYC, Intel Xeon).", "r²SCAN+rVV10 single point of a slab in our DFT code (162 atoms): 293 s on 60 vCPUs (Intel Xeon).", "r²SCAN+rVV10 single point of a slab in our DFT code, 2 runs (42 to 120 atoms): 41 to 92 s each on 16 vCPUs (AMD EPYC)."]}